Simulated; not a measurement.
{"formula": "Y2Fe6Co6P7", "space_group": "P-6", "property": "orbital make-up of the electronic states", "method": {"name": "r²SCAN, with Löwdin's projections of the states", "program": "our DFT code", "known_error": "In our tests on 61 crystals, our DFT code and VASP agreed within 0.05 eV on a centre and 1 point on a share nine times in ten, but another choice of orbitals often changes a share by 10 to 60% of itself, and typically moves a centre by 0.1 eV, or by 0.3 for an early metal's d and 0.7 for a metal's p."}, "notes": ["Our DFT code projects the states on free atoms' orbitals, made orthogonal by Löwdin's method, and our own script averages over energy, so counts and shares are approximate.", "A shell's centre is the mean energy of the middle 80% of its filled states, over all its element's atoms, and its marks are the means around their 10% and 90% points. Its count includes its share of the bonds, so a formally empty shell has one too.", "Energies are from the Fermi level, and states are counted down to −12 eV, or −17 for Y 4d and P 3p. A shell may have gaps between its marks, so its centre is a mean and needn't be a level. Weight in a distant band can pull a mark far out, and the centre too.", "Densities of states are of both spins, and are converged to about 5%, except beside narrow peaks and in dips. Those at the Fermi level are averaged over about 0.1 eV, so beside a steep edge they take in its tail.", "The rest of the states lies in shells that aren't named, such as most elements' outer s, or in no orbital, as between the atoms. Most metals' empty p shells aren't projected on, so their neighbours' counts and shares take in part of that weight.", "The d shell of Y is wide enough to take in part of the neighbours' states, so its weight in the filled states and at the Fermi level can be too high.", "The remaining notes are on the crystal's structure and ground state.", "r²SCAN puts the magnetic metals Cr, Fe and Co too low in energy beside many of their compounds, so one that has been made can seem unstable, most of all where that element is among its competing phases.", "r²SCAN can give a metal moments that are too large, or that the real one lacks, and can choose the wrong order."], "values": {"filled_shells": {"Y 4d": {"electrons_per_atom": 2.4, "centre_eV": -3.56, "lower_mark_eV": null, "upper_mark_eV": -0.7}, "Fe 3d": {"electrons_per_atom": 6.9, "centre_eV": -2.41, "lower_mark_eV": -5.1, "upper_mark_eV": -0.6}, "Co 3d": {"electrons_per_atom": 8.0, "centre_eV": -2.13, "lower_mark_eV": -4.7, "upper_mark_eV": -0.7}, "P 3p": {"electrons_per_atom": 3.7, "centre_eV": -5.32, "lower_mark_eV": -7.2, "upper_mark_eV": -2.6}}, "states_at_the_fermi_level_per_eV_per_atom": 0.39, "mean_states_per_eV_per_atom_in_ranges_from_the_fermi_level": {"−1.5 to 0 eV": 1.04, "−0.3 to 0 eV": 0.53, "0 to 0.3 eV": 0.4, "0 to 1.5 eV": 0.62}, "shares_at_the_fermi_level_percent": {"Fe 3d": 43, "Co 3d": 36, "P 3p": 8, "Y 4d": 7, "the rest": 7}, "states_at_the_fermi_level_per_eV_per_atom_of_its_element": {"Y 4d": 0.27, "Fe 3d": 0.58, "Co 3d": 0.5, "P 3p": 0.091}}, "structure": {"cell": {"a": 8.976, "c": 3.61}, "sites": [["Y", "1a", 0, 0, 0], ["Y", "1d", "1/3", "2/3", 0.5], ["Fe", "3j", 0.1002, 0.3823, 0], ["Fe", "3j", 0.4496, 0.2412, 0], ["Co", "3k", 0.0377, 0.7643, 0.5], ["Co", "3k", 0.5102, 0.0599, 0.5], ["P", "1f", "2/3", "1/3", 0.5], ["P", "3j", 0.0692, 0.6223, 0], ["P", "3k", 0.2569, 0.0366, 0.5]], "relaxed_in": "r²SCAN", "starting_structure": "a guess, made by putting other elements into another crystal's structure, and relaxing or resizing it with learned potentials"}, "ground_state": {"method": "r²SCAN", "program": "our DFT code", "energy_above_hull_meV_per_atom": 22, "magnetic_order": "ferrimagnetic"}, "notes_on_the_results": {"notes": ["Part of Y 4d lies far down, among the s bands, which pull its lower mark down to −10.1 eV, so that isn't given as a value.", "Within 1.5 eV of the Fermi level the density of states, per eV and atom and averaged over about 0.1 eV, is highest (1.39) at the lower end of that range. Within 1.5 eV of the Fermi level it is lowest (0.37) at +0.40 eV."]}, "run_times": {"this_property": ["Our DFT code, r²SCAN single point with density of states (21 atoms, 250 k-points, 1,458-point k-mesh for the density of states, spin-polarised): 3.8 min on 16 vCPUs (AMD EPYC)."]}}